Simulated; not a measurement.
{"formula": "C9H14CdKN3O10", "space_group": "P-1", "property": "refractive index and optical absorption", "method": {"name": "r²SCAN+rVV10 by independent particles, moved to HSE06's gap, without excitons, local fields, phonons or spin–orbit coupling", "program": "dft", "known_error": "In our tests on 54 crystals with direct gaps over 1.2 eV, it missed the refractive index measured below the gap by 3% on average, while Abbe numbers were about a quarter too high, and absorption near the edge was often only half the measured."}, "notes": ["Local fields, which are strong in a molecule or a molecular ion, would lower the index most along its bonds, and can halve the birefringence, though they hardly changed a carbonate's.", "The onsets share the error of HSE06's gap. In our tests on 19 crystals other than halides to which it gave over 6 eV, HSE06 missed the measured gap, mostly an edge of absorption, by 0.65 eV on average, and was usually too narrow.", "Coordinates of k are in the reciprocal axes of the conventional cell.", "The remaining notes are on the crystal's structure and ground state.", "The gap in r²SCAN+rVV10 is typically 20 to 30% too narrow, by our tests."], "caution": "The crystal's structure or ground state is in some doubt; see the notes after the results.", "values": {"refractive_index_at_long_wavelengths": 1.63, "electronic_permittivity": 2.65, "refractive_index_at_589_nm": 1.65, "refractive_index_at_589_nm_by_polarisation": {"at 37° from b": 1.58, "at 43° from c": 1.66, "at 49° from c": 1.7}, "birefringence_at_long_wavelengths": 0.113, "birefringence_at_589_nm": 0.123, "abbe_number": 50, "onset_of_direct_absorption_at_1_per_μm_eV": 6.41, "onset_above_band_gap_eV": 0.12, "onset_of_direct_absorption_at_10_per_μm_eV": 6.59, "direct_absorption_at_589_nm_per_μm": 0, "efficiency_of_an_ideal_solar_cell_0.5_μm_thick_by_direct_absorption_percent": 0.0}, "structure": {"cell": {"a": 8.34, "b": 9.386, "c": 9.819, "alpha": 95.63, "beta": 91, "gamma": 110.44}, "sites": [["K", "2i", 0.0447, 0.2932, 0.1628], ["Cd", "2i", 0.493, 0.6716, 0.7404], ["C", "2i", -0.0097, 0.8135, 0.4094], ["C", "2i", 0.0006, 0.6626, 0.3458], ["C", "2i", 0.176, 0.455, 0.6913], ["C", "2i", 0.2265, 0.942, 0.5779], ["C", "2i", 0.2328, 0.0394, 0.3566], ["C", "2i", 0.344, 0.1792, 0.8431], ["C", "2i", 0.4072, 0.2271, 0.9911], ["C", "2i", 0.4394, 0.0922, 0.7592], ["C", "2i", 0.4609, 0.1653, 0.5229], ["O", "2i", 0.1567, 0.8504, 0.6574], ["O", "2i", 0.1582, 0.0343, 0.2451], ["O", "2i", 0.1954, 0.5665, 0.7799], ["O", "2i", 0.2004, 0.8436, 0.0298], ["O", "2i", 0.2534, 0.5764, 0.1094], ["O", "2i", 0.3037, 0.4389, 0.6308], ["O", "2i", 0.3032, 0.429, 0.3549], ["O", "2i", 0.3689, 0.3346, 0.0544], ["O", "2i", 0.4001, 0.7335, 0.4428], ["O", "2i", 0.5093, 0.8396, 0.9491], ["N", "2i", 0.1577, 0.9323, 0.4467], ["N", "2i", 0.3756, 0.064, 0.6149], ["N", "2i", 0.387, 0.147, 0.3954], ["H", "2i", 0.0741, 0.1409, 0.6627], ["H", "2i", 0.0798, 0.2042, 0.4977], ["H", "2i", 0.0754, 0.6768, 0.2549], ["H", "2i", 0.0658, 0.6168, 0.4186], ["H", "2i", 0.229, 0.6545, 0.0637], ["H", "2i", 0.1932, 0.9171, 0.1046], ["H", "2i", 0.3049, 0.524, 1.0438], ["H", "2i", 0.2081, 0.1076, 0.8436], ["H", "2i", 0.3205, 0.8774, 0.0073], ["H", "2i", 0.3063, 0.4261, 0.4548], ["H", "2i", 0.3348, 0.5377, 0.3457], ["H", "2i", 0.3508, 0.2818, 0.7963], ["H", "2i", 0.4228, -0.0172, 0.7961], ["H", "2i", 0.425, 0.8392, 0.2387]], "relaxed_in": "r²SCAN+rVV10", "starting_structure": "a measured one from the Crystallography Open Database"}, "ground_state": {"method": "r²SCAN+rVV10", "program": "dft", "energy_above_hull_meV_per_atom": 97, "magnetic_order": "none"}, "notes_on_the_results": {"notes": ["Every transition is moved up by 1.25 eV, which makes the least direct gap 6.32 eV, as in HSE06. The band gap in HSE06 is 6.29 eV, and without phonons nothing is absorbed between the two.", "The transition across r²SCAN+rVV10's least direct gap, at a point near k = (−0.2, 0.11, 0.1), is weak: its Kane energy 2|p|²/m is 0.03 eV, as a mean over polarisations. The first transition at that point whose mean Kane energy is 1 eV or more lies 0.40 eV higher.", "Some polarisation reaches 1 per μm at 6.33 eV, and at 6.67 eV all of them do, a spread of 0.33 eV. The first polarisation lies at 49° from b and the last at 33° from b, 73° apart.", "Up to 13 eV, the mean ε₂, smoothed by 0.1 eV, has peaks of 3.1 at 7.0 eV, 2.7 at 8.0 eV and 1.3 at 9.8 eV.", "The remaining notes are on the crystal's structure and ground state.", "The crystal's relaxation moved far from the starting structure.", "Its volume ends 6% smaller than in the measured structure from which it began."]}, "run_times": {"this_property": ["HSE06 single point with band energies (76 atoms, 8 k-points, bands at 6 k-points): 40 s on 32 vCPUs (AMD EPYC).", "r²SCAN+rVV10 single point with independent-particle optics (76 atoms, 36 k-points, 331 bands, k·p interpolation between the k-points): 76 s on 16 vCPUs (AMD EPYC).", "r²SCAN+rVV10 single point with independent-particle optics (76 atoms, 36 k-points, 1 k-point for the optics, 121 empty bands): 56 s on 16 vCPUs (AMD EPYC).", "Together these used 57 vCPU-minutes."]}}